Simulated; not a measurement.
{"material": "amorphous Ta₂O₅ on GaSb", "family": "amorphous insulators on silicon, germanium and other cubic channels", "design": {"channel": "GaSb", "host": "Ta", "guest": null, "share": 0.4, "nitrogen": 0}, "what": "one periodic stack of amorphous Ta₂O₅ and GaSb(001), with two interfaces", "formula": "Ga48Ta42O117Sb40", "method": "A stack is periodic, with two abrupt interfaces on GaSb(001), and has no native oxide, interlayer, hydrogen or fixed charge. Both of the channel's faces end in Ga. The insulator has just enough extra anions to take the electrons of the faces' cut bonds. The insulator was melted and quenched between the faces by the learned potential PET-MAD, with every mass set to 25 u, under restraints that keep the channel whole, its back bonds free of anions, the anions apart and the film unpolarised. Then r²SCAN relaxed it for up to about eight steps at one k-point, with the channel's inner planes held, and lined up the two sides by the potentials at their atoms. The insulator's edges are medians over 6 cells of the glass alone, which PET-MAD quenched and r²SCAN relaxed. They are from PBE0 with 1/ε∞ of exact exchange, in one snapshot of PET-MAD's zero-point and 300 K vibrations. The channel's edges are HSE06's at r²SCAN's lattice, with the valence edge raised as spin–orbit coupling raises r²SCAN's. The code is our DFT code, but for the channel's lattice and spin–orbit shift and the glass's ε∞, which are VASP's.", "check_against_measurements": {"summary": "This method failed its check, against internal photoemission from one group on 12 channels and photoemission from seven groups on silicon. Between channels, a change in the insulator's conduction edge over the channel's valence edge was 0.68 eV off (root mean square), where 0.5 was allowed and predicting no change gives 0.70. A change of insulator was 0.69 eV off for electrons, against 0.64, and 0.87 for holes, against 0.92. Without silica, both were about twice as far off as predicting no change. Against internal photoemission, the conduction edges of insulators other than silica lay 0.5 eV too low on silicon, on average, and 0.5 eV too high on germanium. Barriers for holes were 0.7 eV too high on average, and Al₂O₃'s and HfO₂'s on silicon 0.9 to 2.3 eV too high. Nine of the alloy channels weren't compared, SiGe among them. The channel's gap, which the barrier for electrons subtracts, is unchecked, as are the density, the permittivity and the bonds.", "properties": {}}, "caveats": ["The potential feels no long-range field, and it sets where the ions near the interface end up, and so the interface's dipole. Melting eight pairs again in r²SCAN moved their mean barriers by up to 0.7 eV, and the standard errors leave that out.", "A stack has a gap if r²SCAN gives it over 0.3 eV at its one k-point. The others are averaged in, and the mean is unsound if they are the majority.", "By our own rule, a cell is partly crystallised if its cations' strongest Bragg peak is over half a perfect crystal's. Glassy ones have 0.15 to 0.4 of it, and some lie between.", "The hybrid's gaps of these glasses can miss those of real films by about 2 eV either way. Silica's is 9.9 eV against a measured 8.9 (Afanas'ev and Stesmans, 2000)."], "this_stack": {"electron_barrier_ev": 1.496, "hole_barrier_ev": 3.667, "r2scan_gap_at_one_k_point_ev": 1.167}, "mean_of_all_stacks": {"electron_barrier_ev": 1.364, "hole_barrier_ev": 3.799, "percent_with_a_gap": 100.0}, "partly_crystallised": false, "strongest_bragg_peak_of_the_cations": 0.166, "mean_atom_of_the_channel_faces": {"bonds_to_insulator_anions": 2.0, "bonds_to_insulator_cations": 0.062, "bonds_along_the_face": 0.0, "share_with_under_four_bonds": 0.0}, "largest_force_left_ev_angstrom": 0.129, "quench_ps": 13.8, "structure_from_learned_potential": {"lattice_angstrom": [[12.272, 0.0, 0.0], [0.0, 12.272, 0.0], [0.0, 0.0, 34.472]], "sites_fractional": [["Ga", 0.0197, 0.0218, 0.4462], ["Ga", 0.2197, 0.223, 0.4543], ["Ga", 0.9645, 0.4574, 0.4398], ["Ga", 0.2697, 0.7748, 0.445], ["Ga", 0.4604, 0.9695, 0.4356], ["Ga", 0.7693, 0.2789, 0.4477], ["Ga", 0.5373, 0.5407, 0.4345], ["Ga", 0.7195, 0.7251, 0.4485], ["Sb", 0.123, 0.3617, 0.4015], ["Sb", 0.3636, 0.132, 0.4015], ["Sb", 0.1231, 0.8771, 0.4017], ["Sb", 0.3735, 0.6348, 0.3985], ["Sb", 0.6337, 0.3787, 0.3982], ["Sb", 0.8739, 0.1296, 0.4031], ["Sb", 0.6232, 0.8695, 0.4007], ["Sb", 0.8699, 0.6248, 0.403], ["Ga", 0.9976, 0.2448, 0.3558], ["Ga", 0.2477, 0.0013, 0.3564], ["Ga", 0.9973, 0.7494, 0.3578], ["Ga", 0.2484, 0.4973, 0.3577], ["Ga", 0.4996, 0.2521, 0.3573], ["Ga", 0.751, 0.0009, 0.3579], ["Ga", 0.5009, 0.7516, 0.3542], ["Ga", 0.7529, 0.5036, 0.3549], ["Sb", 0.125, 0.125, 0.3115], ["Sb", 0.375, 0.375, 0.3115], ["Sb", 0.125, 0.625, 0.3115], ["Sb", 0.375, 0.875, 0.3115], ["Sb", 0.625, 0.125, 0.3115], ["Sb", 0.875, 0.375, 0.3115], ["Sb", 0.625, 0.625, 0.3115], ["Sb", 0.875, 0.875, 0.3115], ["Ga", 0.0, 0.0, 0.267], ["Ga", 0.25, 0.25, 0.267], ["Ga", 0.0, 0.5, 0.267], ["Ga", 0.25, 0.75, 0.267], ["Ga", 0.5, 0.0, 0.267], ["Ga", 0.75, 0.25, 0.267], ["Ga", 0.5, 0.5, 0.267], ["Ga", 0.75, 0.75, 0.267], ["Sb", 0.125, 0.375, 0.2225], ["Sb", 0.375, 0.125, 0.2225], ["Sb", 0.125, 0.875, 0.2225], ["Sb", 0.375, 0.625, 0.2225], ["Sb", 0.625, 0.375, 0.2225], ["Sb", 0.875, 0.125, 0.2225], ["Sb", 0.625, 0.875, 0.2225], ["Sb", 0.875, 0.625, 0.2225], ["Ga", 0.0, 0.25, 0.178], ["Ga", 0.25, 0.0, 0.178], ["Ga", 0.0, 0.75, 0.178], ["Ga", 0.25, 0.5, 0.178], ["Ga", 0.5, 0.25, 0.178], ["Ga", 0.75, 0.0, 0.178], ["Ga", 0.5, 0.75, 0.178], ["Ga", 0.75, 0.5, 0.178], ["Sb", 0.125, 0.125, 0.1335], ["Sb", 0.375, 0.375, 0.1335], ["Sb", 0.125, 0.625, 0.1335], ["Sb", 0.375, 0.875, 0.1335], ["Sb", 0.625, 0.125, 0.1335], ["Sb", 0.875, 0.375, 0.1335], ["Sb", 0.625, 0.625, 0.1335], ["Sb", 0.875, 0.875, 0.1335], ["Ga", 0.0004, 0.0003, 0.0877], ["Ga", 0.2492, 0.2485, 0.0887], ["Ga", 0.0024, 0.5052, 0.0889], ["Ga", 0.2465, 0.7447, 0.0846], ["Ga", 0.4988, 0.0057, 0.0896], ["Ga", 0.747, 0.246, 0.0895], ["Ga", 0.4905, 0.5081, 0.088], ["Ga", 0.7493, 0.7497, 0.0906], ["Sb", 0.1257, 0.3771, 0.0456], ["Sb", 0.3752, 0.1266, 0.0438], ["Sb", 0.1162, 0.8732, 0.0403], ["Sb", 0.3696, 0.6175, 0.0364], ["Sb", 0.6089, 0.3683, 0.0485], ["Sb", 0.8686, 0.1219, 0.0448], ["Sb", 0.6193, 0.8709, 0.0491], ["Sb", 0.8802, 0.6383, 0.0455], ["Ga", 0.9617, 0.2858, 0.0081], ["Ga", 0.2753, 0.9733, 0.002], ["Ga", 0.9632, 0.7847, 0.992], ["Ga", 0.259, 0.4613, 0.9911], ["Ga", 0.469, 0.2772, 0.9974], ["Ga", 0.7493, 0.9793, 0.0036], ["Ga", 0.4729, 0.7861, 0.0012], ["Ga", 0.7616, 0.4823, 0.0176], ["O", 0.1137, 0.8938, 0.8189], ["O", 0.625, 0.3702, 0.7818], ["O", 0.1289, 0.1039, 0.4725], ["Ta", 0.5836, 0.1342, 0.5128], ["O", 0.4693, 0.2452, 0.5247], ["O", 0.3839, 0.1929, 0.6841], ["O", 0.1699, 0.0005, 0.6542], ["Ta", 0.1911, 0.0843, 0.5278], ["O", 0.6008, 0.4236, 0.5432], ["O", 0.5147, 0.2365, 0.9467], ["O", 0.2756, 0.1435, 0.5719], ["O", 0.9885, 0.3175, 0.6088], ["O", 0.8695, 0.3448, 0.7464], ["O", 0.4624, 0.276, 0.8659], ["Ta", 0.2693, 0.4985, 0.8499], ["Ta", 0.3692, 0.994, 0.8682], ["O", 0.5345, 0.8696, 0.6587], ["O", 0.0268, 0.2379, 0.9641], ["Ta", 0.073, 0.025, 0.8459], ["O", 0.3937, 0.8732, 0.5741], ["O", 0.1783, 0.5847, 0.8854], ["Ta", 0.3732, 0.2736, 0.914], ["O", 0.798, 0.5174, 0.8232], ["Ta", 0.4977, 0.3253, 0.8165], ["O", 0.9805, 0.9428, 0.7067], ["O", 0.2272, 0.2402, 0.9221], ["O", 0.6586, 0.0544, 0.9704], ["O", 0.0657, 0.1321, 0.886], ["Ta", 0.6599, 0.1597, 0.9296], ["O", 0.9215, 0.1338, 0.7371], ["O", 0.8815, 0.5131, 0.6126], ["O", 0.0111, 0.7088, 0.9478], ["O", 0.8574, 0.7306, 0.8075], ["O", 0.598, 0.6873, 0.8836], ["Ta", 0.0988, 0.6243, 0.5083], ["O", 0.4937, 0.6325, 0.5391], ["O", 0.4135, 0.2451, 0.7741], ["O", 0.2296, 0.0467, 0.8493], ["O", 0.0737, 0.3035, 0.7747], ["Ta", 0.5024, 0.8597, 0.7114], ["O", 0.9527, 0.4701, 0.9297], ["O", 0.8653, 0.3783, 0.4655], ["Ta", 0.8542, 0.7443, 0.5448], ["Ta", 0.8806, 0.9658, 0.9211], ["O", 0.3614, 0.3592, 0.97], ["O", 0.7533, 0.5258, 0.8946], ["O", 0.9835, 0.5233, 0.775], ["O", 0.0694, 0.5204, 0.4732], ["Ta", 0.9023, 0.4897, 0.7167], ["Ta", 0.4748, 0.4898, 0.5227], ["O", 0.7331, 0.3047, 0.9238], ["O", 0.8538, 0.8881, 0.9745], ["O", 0.8846, 0.1745, 0.5063], ["Ta", 0.8328, 0.0086, 0.7297], ["O", 0.0556, 0.4576, 0.713], ["Ta", 0.792, 0.0624, 0.6265], ["O", 0.4761, 0.5727, 0.7725], ["O", 0.1582, 0.5249, 0.9591], ["O", 0.3128, 0.6352, 0.8252], ["Ta", 0.9462, 0.229, 0.7792], ["O", 0.4522, 0.0074, 0.8236], ["O", 0.9658, 0.7009, 0.5084], ["Ta", 0.3614, 0.6521, 0.7654], ["O", 0.6152, 0.1011, 0.8868], ["O", 0.3066, 0.803, 0.7838], ["O", 0.8408, 0.2894, 0.8136], ["O", 0.4551, 0.4655, 0.4712], ["Ta", 0.6018, 0.82, 0.9106], ["O", 0.5154, 0.0344, 0.4795], ["O", 0.4048, 0.0274, 0.6318], ["Ta", 0.3217, 0.2308, 0.732], ["Ta", 0.3917, 0.94, 0.522], ["O", 0.0104, 0.0108, 0.9462], ["O", 0.8158, 0.0978, 0.9207], ["O", 0.3557, 0.8864, 0.4645], ["O", 0.2227, 0.9371, 0.5338], ["O", 0.959, 0.9454, 0.8739], ["O", 0.3729, 0.4176, 0.8173], ["O", 0.6644, 0.2233, 0.4806], ["O", 0.7762, 0.5262, 0.7462], ["O", 0.1267, 0.5535, 0.5547], ["O", 0.4509, 0.3016, 0.5962], ["Ta", 0.0947, 0.4198, 0.5863], ["O", 0.629, 0.8008, 0.7393], ["Ta", 0.7677, 0.4094, 0.7847], ["O", 0.7358, 0.6595, 0.5575], ["O", 0.6, 0.819, 0.5777], ["O", 0.6128, 0.6328, 0.4684], ["O", 0.9292, 0.9722, 0.6291], ["O", 0.4189, 0.7362, 0.7216], ["O", 0.3709, 0.8771, 0.9834], ["Ta", 0.7195, 0.7947, 0.7846], ["O", 0.5809, 0.1809, 0.809], ["O", 0.8021, 0.2067, 0.6393], ["O", 0.8527, 0.3792, 0.9915], ["Ta", 0.3089, 0.0496, 0.6741], ["O", 0.7427, 0.7801, 0.4995], ["O", 0.6544, 0.0149, 0.612], ["O", 0.0582, 0.1356, 0.5521], ["O", 0.9693, 0.6055, 0.8722], ["O", 0.654, 0.6737, 0.8098], ["O", 0.0914, 0.5288, 0.6289], ["O", 0.8594, 0.1031, 0.5754], ["O", 0.7436, 0.8776, 0.9073], ["O", 0.2372, 0.5664, 0.7518], ["O", 0.5125, 0.8376, 0.5078], ["Ta", 0.9394, 0.2441, 0.5504], ["O", 0.8133, 0.3234, 0.5684], ["O", 0.7085, 0.0248, 0.5119], ["O", 0.2885, 0.8501, 0.8678], ["Ta", 0.3362, 0.2742, 0.5538], ["Ta", 0.6635, 0.5726, 0.8528], ["Ta", 0.6055, 0.7412, 0.5317], ["Ta", 0.2182, 0.7823, 0.8259], ["O", 0.2135, 0.7059, 0.4891], ["O", 0.9992, 0.1067, 0.8091], ["Ta", 0.957, 0.6228, 0.8194], ["O", 0.3809, 0.1129, 0.9015], ["O", 0.6606, 0.9101, 0.8127], ["O", 0.9433, 0.7063, 0.5878], ["O", 0.2413, 0.3574, 0.7325], ["O", 0.7729, 0.0094, 0.6801], ["Ta", 0.0592, 0.5817, 0.9225], ["O", 0.2412, 0.2565, 0.5079], ["Ta", 0.8002, 0.4372, 0.9361], ["O", 0.3244, 0.4122, 0.8922], ["O", 0.9099, 0.6156, 0.6832], ["O", 0.4867, 0.9043, 0.8941], ["O", 0.3589, 0.934, 0.7005], ["Ta", 0.1359, 0.4498, 0.7599], ["O", 0.0488, 0.7671, 0.6513], ["O", 0.7189, 0.0635, 0.7606], ["O", 0.3488, 0.438, 0.5427], ["O", 0.5167, 0.9901, 0.7453], ["O", 0.6451, 0.1847, 0.5643], ["Ta", 0.5828, 0.0397, 0.7918], ["O", 0.2205, 0.3467, 0.5895], ["O", 0.8488, 0.8916, 0.5575], ["Ta", 0.8505, 0.0233, 0.5251], ["O", 0.7153, 0.5233, 0.9685], ["Ta", 0.5956, 0.3157, 0.5822], ["O", 0.5738, 0.4578, 0.8457], ["Ta", 0.0384, 0.9179, 0.6598], ["Ta", 0.5106, 0.937, 0.6035], ["O", 0.8306, 0.8747, 0.7555], ["O", 0.8511, 0.4021, 0.6766], ["Ta", 0.9771, 0.6267, 0.6339], ["O", 0.9426, 0.9635, 0.4873], ["Ta", 0.1109, 0.1376, 0.9384], ["O", 0.1553, 0.4556, 0.818], ["O", 0.5707, 0.7744, 0.9597], ["O", 0.2366, 0.1084, 0.7259], ["O", 0.2169, 0.0564, 0.9639], ["O", 0.6724, 0.3787, 0.6233], ["Ta", 0.8314, 0.3666, 0.6233], ["O", 0.503, 0.0261, 0.5536], ["O", 0.0942, 0.6863, 0.8142], ["O", 0.0305, 0.3647, 0.5385], ["O", 0.336, 0.0761, 0.5038]]}, "structure_after_r2scan": {"lattice_angstrom": [[12.272, 0.0, 0.0], [0.0, 12.272, 0.0], [0.0, 0.0, 34.472]], "sites_fractional": [["Ga", 0.0212, 0.0255, 0.4458], ["Ga", 0.2229, 0.2265, 0.4537], ["Ga", 0.9657, 0.4604, 0.4397], ["Ga", 0.2694, 0.7794, 0.4451], ["Ga", 0.4617, 0.9742, 0.4356], ["Ga", 0.7698, 0.2853, 0.4489], ["Ga", 0.5378, 0.546, 0.4349], ["Ga", 0.7229, 0.7316, 0.446], ["Sb", 0.1231, 0.3626, 0.4022], ["Sb", 0.3624, 0.1336, 0.4011], ["Sb", 0.1227, 0.8799, 0.4019], ["Sb", 0.3736, 0.6381, 0.3994], ["Sb", 0.6345, 0.384, 0.3988], ["Sb", 0.8732, 0.1335, 0.4043], ["Sb", 0.6219, 0.8733, 0.4001], ["Sb", 0.8716, 0.6264, 0.403], ["Ga", 0.9979, 0.2452, 0.3557], ["Ga", 0.2474, 0.0019, 0.3558], ["Ga", 0.9987, 0.7505, 0.3573], ["Ga", 0.249, 0.498, 0.358], ["Ga", 0.5011, 0.2543, 0.3574], ["Ga", 0.7528, 0.0033, 0.3577], ["Ga", 0.5015, 0.7523, 0.3539], ["Ga", 0.7545, 0.5051, 0.3543], ["Sb", 0.125, 0.125, 0.3115], ["Sb", 0.375, 0.375, 0.3115], ["Sb", 0.125, 0.625, 0.3115], ["Sb", 0.375, 0.875, 0.3115], ["Sb", 0.625, 0.125, 0.3115], ["Sb", 0.875, 0.375, 0.3115], ["Sb", 0.625, 0.625, 0.3115], ["Sb", 0.875, 0.875, 0.3115], ["Ga", 0.0, 0.0, 0.267], ["Ga", 0.25, 0.25, 0.267], ["Ga", 0.0, 0.5, 0.267], ["Ga", 0.25, 0.75, 0.267], ["Ga", 0.5, 0.0, 0.267], ["Ga", 0.75, 0.25, 0.267], ["Ga", 0.5, 0.5, 0.267], ["Ga", 0.75, 0.75, 0.267], ["Sb", 0.125, 0.375, 0.2225], ["Sb", 0.375, 0.125, 0.2225], ["Sb", 0.125, 0.875, 0.2225], ["Sb", 0.375, 0.625, 0.2225], ["Sb", 0.625, 0.375, 0.2225], ["Sb", 0.875, 0.125, 0.2225], ["Sb", 0.625, 0.875, 0.2225], ["Sb", 0.875, 0.625, 0.2225], ["Ga", 0.0, 0.25, 0.178], ["Ga", 0.25, 0.0, 0.178], ["Ga", 0.0, 0.75, 0.178], ["Ga", 0.25, 0.5, 0.178], ["Ga", 0.5, 0.25, 0.178], ["Ga", 0.75, 0.0, 0.178], ["Ga", 0.5, 0.75, 0.178], ["Ga", 0.75, 0.5, 0.178], ["Sb", 0.125, 0.125, 0.1335], ["Sb", 0.375, 0.375, 0.1335], ["Sb", 0.125, 0.625, 0.1335], ["Sb", 0.375, 0.875, 0.1335], ["Sb", 0.625, 0.125, 0.1335], ["Sb", 0.875, 0.375, 0.1335], ["Sb", 0.625, 0.625, 0.1335], ["Sb", 0.875, 0.875, 0.1335], ["Ga", 0.0061, 0.9951, 0.0879], ["Ga", 0.2546, 0.244, 0.0887], ["Ga", 0.0096, 0.4998, 0.0884], ["Ga", 0.2506, 0.7397, 0.0846], ["Ga", 0.5044, 0.0016, 0.0899], ["Ga", 0.7522, 0.2407, 0.0895], ["Ga", 0.4968, 0.5023, 0.0879], ["Ga", 0.7552, 0.7439, 0.0906], ["Sb", 0.1345, 0.3713, 0.0441], ["Sb", 0.3832, 0.1229, 0.0434], ["Sb", 0.1263, 0.871, 0.04], ["Sb", 0.3772, 0.6122, 0.0361], ["Sb", 0.6182, 0.3638, 0.0472], ["Sb", 0.8775, 0.1177, 0.0444], ["Sb", 0.6272, 0.8674, 0.0493], ["Sb", 0.8875, 0.6321, 0.0446], ["Ga", 0.982, 0.2695, 0.0053], ["Ga", 0.2887, 0.9675, 0.0017], ["Ga", 0.9787, 0.7748, 0.9926], ["Ga", 0.2715, 0.4546, 0.9907], ["Ga", 0.4816, 0.2689, 0.9965], ["Ga", 0.7593, 0.9753, 0.0042], ["Ga", 0.4836, 0.7788, 0.0022], ["Ga", 0.7778, 0.4698, 0.0168], ["O", 0.1563, 0.9128, 0.8167], ["O", 0.6418, 0.3515, 0.7812], ["O", 0.1343, 0.1056, 0.4718], ["Ta", 0.5863, 0.1386, 0.5128], ["O", 0.4742, 0.2546, 0.5288], ["O", 0.3943, 0.1857, 0.6822], ["O", 0.1752, 0.9977, 0.6538], ["Ta", 0.1941, 0.0882, 0.527], ["O", 0.597, 0.4314, 0.5469], ["O", 0.5313, 0.2317, 0.9459], ["O", 0.2718, 0.1482, 0.5729], ["O", 0.9892, 0.3187, 0.6085], ["O", 0.8869, 0.3387, 0.7481], ["O", 0.4785, 0.2714, 0.8649], ["Ta", 0.2837, 0.4942, 0.8478], ["Ta", 0.3815, 0.9783, 0.8764], ["O", 0.5402, 0.8633, 0.6577], ["O", 0.0541, 0.2121, 0.9635], ["Ta", 0.0782, 0.0143, 0.8514], ["O", 0.3941, 0.8685, 0.5734], ["O", 0.1931, 0.5773, 0.8834], ["Ta", 0.3882, 0.2712, 0.9128], ["O", 0.8145, 0.5098, 0.8229], ["Ta", 0.5103, 0.3158, 0.8148], ["O", 0.9819, 0.942, 0.7054], ["O", 0.2426, 0.2321, 0.9152], ["O", 0.6665, 0.0469, 0.9708], ["O", 0.0552, 0.1384, 0.8827], ["Ta", 0.6738, 0.1508, 0.9297], ["O", 0.9169, 0.1252, 0.7407], ["O", 0.8797, 0.511, 0.6133], ["O", 0.0255, 0.7022, 0.9473], ["O", 0.8654, 0.7251, 0.8075], ["O", 0.6117, 0.6757, 0.884], ["Ta", 0.0999, 0.6285, 0.508], ["O", 0.4869, 0.636, 0.5332], ["O", 0.4224, 0.2392, 0.7728], ["O", 0.2194, 0.0166, 0.8798], ["O", 0.0894, 0.2941, 0.7735], ["Ta", 0.5032, 0.8494, 0.7098], ["O", 0.9711, 0.4631, 0.9283], ["O", 0.8675, 0.3833, 0.4667], ["Ta", 0.8507, 0.7463, 0.5442], ["Ta", 0.8956, 0.9504, 0.9227], ["O", 0.3722, 0.3494, 0.9684], ["O", 0.7681, 0.5115, 0.894], ["O", 0.0004, 0.5237, 0.7745], ["O", 0.0694, 0.5257, 0.473], ["Ta", 0.908, 0.4789, 0.7158], ["Ta", 0.4724, 0.4885, 0.5223], ["O", 0.7532, 0.2903, 0.9237], ["O", 0.8711, 0.8836, 0.9756], ["O", 0.8875, 0.1757, 0.505], ["Ta", 0.8318, 0.0007, 0.7296], ["O", 0.0608, 0.4468, 0.7119], ["Ta", 0.7977, 0.0599, 0.6252], ["O", 0.4865, 0.5605, 0.7672], ["O", 0.1746, 0.5201, 0.9574], ["O", 0.3257, 0.6267, 0.8211], ["Ta", 0.9632, 0.2166, 0.7816], ["O", 0.447, 0.996, 0.8284], ["O", 0.9668, 0.7055, 0.51], ["Ta", 0.3715, 0.6406, 0.762], ["O", 0.6355, 0.0918, 0.8862], ["O", 0.3333, 0.7947, 0.7801], ["O", 0.8588, 0.2799, 0.8152], ["O", 0.4637, 0.4601, 0.4709], ["Ta", 0.6165, 0.8054, 0.9128], ["O", 0.5238, 0.0568, 0.4741], ["O", 0.4114, 0.0197, 0.6299], ["Ta", 0.3325, 0.2262, 0.7299], ["Ta", 0.3899, 0.9357, 0.5226], ["O", 0.0365, 0.9896, 0.9398], ["O", 0.831, 0.081, 0.9249], ["O", 0.3562, 0.8913, 0.4652], ["O", 0.2215, 0.9396, 0.5329], ["O", 0.964, 0.928, 0.871], ["O", 0.3884, 0.4104, 0.8159], ["O", 0.6686, 0.236, 0.4847], ["O", 0.7862, 0.5152, 0.7473], ["O", 0.1227, 0.5567, 0.5548], ["O", 0.4429, 0.3008, 0.5997], ["Ta", 0.0934, 0.4234, 0.5865], ["O", 0.6304, 0.7927, 0.7394], ["Ta", 0.783, 0.3983, 0.786], ["O", 0.7315, 0.658, 0.5531], ["O", 0.5991, 0.8124, 0.5744], ["O", 0.6145, 0.642, 0.4684], ["O", 0.9354, 0.9741, 0.6278], ["O", 0.4253, 0.7216, 0.7159], ["O", 0.3832, 0.8694, 0.9828], ["Ta", 0.7238, 0.7852, 0.7836], ["O", 0.5827, 0.1642, 0.8083], ["O", 0.8071, 0.2038, 0.6382], ["O", 0.8725, 0.3671, 0.99], ["Ta", 0.3169, 0.0443, 0.6716], ["O", 0.7455, 0.7859, 0.4971], ["O", 0.6617, 0.0063, 0.6107], ["O", 0.0611, 0.1367, 0.5511], ["O", 0.9851, 0.6011, 0.8704], ["O", 0.6654, 0.6621, 0.8091], ["O", 0.0901, 0.5324, 0.629], ["O", 0.863, 0.1046, 0.574], ["O", 0.7577, 0.8615, 0.9091], ["O", 0.2441, 0.5599, 0.7487], ["O", 0.5182, 0.846, 0.5053], ["Ta", 0.9422, 0.2455, 0.5489], ["O", 0.8166, 0.3239, 0.567], ["O", 0.7094, 0.0304, 0.5105], ["O", 0.3104, 0.829, 0.8658], ["Ta", 0.3344, 0.2789, 0.5563], ["Ta", 0.6799, 0.5624, 0.8528], ["Ta", 0.6054, 0.7377, 0.5256], ["Ta", 0.2383, 0.7844, 0.8217], ["O", 0.2154, 0.7098, 0.4893], ["O", 0.0212, 0.0959, 0.8089], ["Ta", 0.9722, 0.6235, 0.8181], ["O", 0.4045, 0.1092, 0.9015], ["O", 0.6617, 0.8955, 0.814], ["O", 0.9283, 0.7086, 0.5899], ["O", 0.2526, 0.3535, 0.7295], ["O", 0.7772, 0.0082, 0.6792], ["Ta", 0.075, 0.5762, 0.9214], ["O", 0.2459, 0.2544, 0.5082], ["Ta", 0.8198, 0.4239, 0.9357], ["O", 0.3419, 0.4095, 0.8905], ["O", 0.913, 0.6099, 0.6842], ["O", 0.4991, 0.8952, 0.8997], ["O", 0.3639, 0.9268, 0.6982], ["Ta", 0.1452, 0.4411, 0.7581], ["O", 0.0483, 0.766, 0.6509], ["O", 0.7122, 0.0439, 0.7598], ["O", 0.3434, 0.4397, 0.5416], ["O", 0.5092, 0.9756, 0.7477], ["O", 0.6433, 0.1845, 0.5667], ["Ta", 0.5789, 0.0221, 0.7932], ["O", 0.22, 0.3518, 0.5911], ["O", 0.8446, 0.8942, 0.557], ["Ta", 0.8513, 0.0242, 0.5241], ["O", 0.7336, 0.5092, 0.9672], ["Ta", 0.5863, 0.3143, 0.5826], ["O", 0.5913, 0.4485, 0.8438], ["Ta", 0.0426, 0.9172, 0.659], ["Ta", 0.5198, 0.9288, 0.6009], ["O", 0.8354, 0.8647, 0.7545], ["O", 0.8507, 0.3952, 0.6763], ["Ta", 0.9744, 0.6279, 0.6344], ["O", 0.9454, 0.9654, 0.4871], ["Ta", 0.1343, 0.1216, 0.9322], ["O", 0.1696, 0.4506, 0.8159], ["O", 0.5865, 0.7601, 0.9616], ["O", 0.2465, 0.1052, 0.7247], ["O", 0.238, 0.052, 0.9626], ["O", 0.6716, 0.3731, 0.6228], ["Ta", 0.8295, 0.3643, 0.622], ["O", 0.509, 0.0194, 0.5522], ["O", 0.1055, 0.6984, 0.8135], ["O", 0.0341, 0.3657, 0.5382], ["O", 0.346, 0.0766, 0.5075]]}, "definitions": "The barrier for holes is the channel's valence edge less the insulator's, and that for electrons is the insulator's conduction edge less the channel's. By our own rule, the glass's valence edge passes over one filled level for every 20 anions, which in oxides usually puts it 0.2 to 0.7 eV under the highest, and with nitrogen can put it further. Its conduction edge passes over up to as many empty levels that are spread over fewer than ten atoms.", "run_times": ["r²SCAN and HSE06 on the channel's crystal in our DFT code (8 atoms): 64 s on 16 vCPUs (AMD EPYC).", "melt, quench and vibrations of the glass with PET-MAD, 6 runs (98 atoms): 900 to 1,981 s each on 4 vCPUs (AMD EPYC, Intel Xeon).", "r²SCAN relaxation of the glass in our DFT code, 6 runs (98 atoms): 135 to 507 s each on 16 vCPUs (AMD EPYC, Intel Xeon).", "levels of the glass in our DFT code, once with HSE06 and twice with dielectric-dependent PBE0, 6 runs (98 atoms): 205 to 414 s each on 16 vCPUs (AMD EPYC).", "melt and quench of the insulator on the channel with PET-MAD, 10 runs (247 atoms): 1,082 to 1,344 s each on 16 vCPUs (AMD EPYC).", "r²SCAN relaxation of the stack in our DFT code, 10 runs (247 atoms): 300 to 1,404 s each on 16 vCPUs (AMD EPYC, Intel Xeon)."]}